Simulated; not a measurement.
{"formula": "Ca2Ge", "space_group": "Pnma", "property": "the gap in a hybrid made for molecules, with unscreened exchange at long range", "method": {"name": "a long-range corrected hybrid, starting from the crystal as relaxed in r²SCAN", "program": "dft", "settings": {"hybrid": "LC-wPBE"}, "run_in": "LC-ωPBE", "as_run": ["The DFT code calculated the crystal as relaxed in r²SCAN, with no atom moved, in LC-ωPBE, which has no exact exchange at short range and 100% at long range, on PBE."], "in_general": "CAM-B3LYP (Yanai et al., 2004) and LC-ωPBE (Vydrov and Scuseria, 2006) lack a crystal's screening. Spin–orbit coupling and zero-point motion are left out. Allowing for those, in our tests CAM-B3LYP's gaps were 1 to 3 eV too wide in semiconductors and main-group oxides, and LC-ωPBE's 4 to 5, reaching 5 and 7 with partly filled d shells. CAM-B3LYP was within about 1 eV in alkali halides and alkaline-earth fluorides. The DFT code gives the levels and the moments. Our own scripts find the band edges, taking levels between the k-mesh's points from a like hybrid of shorter range.", "caveats": ["This is the usual orthorhombic Ca₂Ge. A hexagonal structure has also been reported, whose bonds are implausible."]}, "notes": ["The DFT code calculated the crystal as relaxed in r²SCAN, with no atom moved, in LC-ωPBE, which has no exact exchange at short range and 100% at long range, on PBE."], "values": {"band_gap_by_LC-ωPBE_in_eV": 4.47}, "structure": {"cell": {"a": 7.654, "b": 4.832, "c": 9.015}, "sites": [["Ca", "4c", 0.0188, 0.25, 0.1768], ["Ca", "4c", 0.1531, 0.25, 0.5757], ["Ge", "4c", 0.2536, 0.25, 0.8966]], "relaxed_in": "r²SCAN", "starting_structure": "a calculated one from the Materials Project"}, "notes_on_the_results": {"notes": ["Band gap (LC-ωPBE): 4.47 eV, direct, at Γ. r²SCAN's own gap is 0.60 eV, and direct."]}, "run_times": {"this_calculation": ["LC-ωPBE single point (12 atoms, 54 k-points): 3.1 min on 16 vCPUs (Intel Xeon).", "The DFT code, double-range-separated hybrid single point with band energies (12 atoms, 54 k-points, bands at 6 k-points): 4.7 min on 16 vCPUs (Intel Xeon).", "Together these used 2.1 vCPU-hours."]}}